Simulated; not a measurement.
{"formula": "Li2CoGeO4", "space_group": "Pc", "property": "magnetic ordering temperature, exchange couplings and magnons", "method": {"name": "r²SCAN+U (U = 2.3 eV on Co) fit to collinear orders' energies, with a classical Monte Carlo", "program": "The DFT code and UppASD 6.0.2", "known_error": "On oxides and fluorides with a U it was mostly too low, and came within a quarter of the measured ordering temperature for 7 of 9 in our first test but only 1 of 11 in a second, where it gave 0.1 to 2 times the measured one, and it was far too high for a ferromagnetic iodide."}, "notes": ["The couplings are from the energies of collinear orders, with the relaxed crystal held. 17 runs were made, in cells of up to 32 atoms. The k-meshes have 27 to 54 points.", "The magnons are from linear spin-wave theory without anisotropy.", "The Curie–Weiss temperature is much rougher than an ordering temperature, and can have the wrong sign where couplings compete.", "A coupling's neighbours are the number of such pairs that an atom of its first site has, on average.", "With the same couplings, quantum spins S would have mean-field and Curie–Weiss temperatures (S + 1)/S times as large as these classical ones.", "With a U the couplings and magnons may still be too strong. Classical spins order too low, which can hide that in the temperature.", "The remaining notes are on the crystal's structure and ground state.", "In our tests on oxides, the gap in r²SCAN with a U missed measured ones by 0.5 eV on average, and was about as often too wide as too narrow.", "r²SCAN+U can choose the wrong magnetic order, or give one to a crystal that really has none."], "structure": {"cell": {"a": 5.021, "b": 5.459, "c": 8.085, "beta": 128.3}, "sites": [["Li", "2a", 0, 0.1626, 0], ["Li", "2a", 0.2507, 0.3273, 0.7513], ["Co", "2a", 0.7443, 0.3348, 0.2457], ["Ge", "2a", 0.4938, 0.1676, 0.5002], ["O", "2a", 0.1429, 0.1746, 0.5005], ["O", "2a", 0.3739, 0.3229, 0.2716], ["O", "2a", 0.6068, 0.1371, -0.001], ["O", "2a", 0.8371, 0.3187, 0.7288]], "relaxed_in": "r²SCAN+U (U = 2.3 eV on Co)", "starting_structure": "a calculated one from the Alexandria database"}, "values": {"neel_temperature_K": 6.4, "mean_field_temperature_K": 11, "curie_weiss_temperature_K": -6.7, "model_keeps_the_order": true, "magnon_bandwidth_meV": 2.3, "fastest_magnon_speed_km_per_s": 1.2, "slowest_magnon_speed_km_per_s": 0.44, "mean_spins_with_what_they_induce_μB": {"Co": 3.0}, "chief_couplings": [{"pair": "Co–Co", "distance_Å": 4.43, "neighbours": 2, "spins": "opposed", "J_meV": 0.02}, {"pair": "Co–Co", "distance_Å": 4.43, "neighbours": 2, "spins": "parallel", "J_meV": 0.01}, {"pair": "Co–Co", "distance_Å": 5.02, "neighbours": 2, "spins": "opposed", "J_meV": -1.14}, {"pair": "Co–Co", "distance_Å": 5.45, "neighbours": 2, "spins": "parallel", "J_meV": 0.15}, {"pair": "Co–Co", "distance_Å": 5.45, "neighbours": 2, "spins": "parallel", "J_meV": 0.14}, {"pair": "Co–Co", "distance_Å": 5.45, "neighbours": 2, "spins": "opposed", "J_meV": 0.05}, {"pair": "Co–Co", "distance_Å": 6.34, "neighbours": 2, "spins": "opposed", "J_meV": -0.09}]}, "measured": ["Measured on Li2CoGeO4 (phase not stated): Néel temperature 13.5 K."], "ground_state": {"method": "r²SCAN+U", "program": "dft", "energy_above_hull_meV_per_atom": 0, "magnetic_order": "antiferromagnetic"}, "notes_on_the_results": {"notes": ["They are fitted to E = −Σ J e·e over pairs of unit vectors, so a positive J favours parallel spins. There are 7 couplings, out to 6.3 Å, which take in those of longer bonds. The fit misses the energies by 0.01 meV per spin, where those energies span 3.0 meV per spin.", "All of one atom's couplings add up to: Co +2.92 meV. In such a sum each counts as positive where it favours this order. In the model, parallel spins lie 2.3 meV per spin above this order, with the structure held.", "In the model this order is stable against every small turn, so no spiral, canting or other order lies lower."]}, "run_times": {"this_property": ["r²SCAN+U single point, 15 runs (32 atoms, spin-polarised): from 13 s (32 k-points) to 32 s (36 k-points) on 16 vCPUs (Intel Xeon), summing to 5.6 min.", "r²SCAN+U single point, 2 runs (16 atoms, 54 k-points, spin-polarised): 36 to 47 s each on 4 vCPUs (Intel Xeon).", "UppASD, classical Heisenberg Monte Carlo temperature scan with the model's ground state and spin waves (4 spins and 28 couplings per cell, supercells of some thousands of spins): 23 s on 16 vCPUs (AMD EPYC).", "Together these used 1.7 vCPU-hours."]}}